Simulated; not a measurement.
{"formula": "NaN3", "space_group": "R-3m", "property": "orbital make-up of the electronic states", "method": {"name": "r²SCAN, with Löwdin's projections of the states", "program": "our DFT code", "known_error": "In our tests on 61 crystals, our DFT code and VASP agreed within 0.05 eV on a centre and 1 point on a share nine times in ten, but another choice of orbitals often changes a share by 10 to 60% of itself, and typically moves a centre by 0.1 eV, or by 0.3 for an early metal's d and 0.7 for a metal's p."}, "notes": ["Our DFT code projects the states on free atoms' orbitals, made orthogonal by Löwdin's method, and our own script averages over energy, so counts and shares are approximate.", "A shell's centre is the mean energy of the middle 80% of its filled states, over all its element's atoms, and its marks are the means around their 10% and 90% points. Its count includes its share of the bonds, so a formally empty shell has one too.", "What a shell has below the lowest energy that is counted, as in the 2s bands of N, O and F, is left out, so its count can be short.", "Energies are from the valence-band top, and states are counted down to −12 eV. A shell may have gaps between its marks, so its centre is a mean and needn't be a level. Weight in a distant band can pull a mark far out, and the centre too.", "The shares of the highest filled and the lowest empty state are means over any states that are degenerate with them. Those within 0.3 eV can differ, since a flatter band nearby can outweigh that state.", "The rest of the states lies in shells that aren't named, such as most elements' outer s, or in no orbital, as between the atoms. Most metals' empty p shells aren't projected on, so their neighbours' counts and shares take in part of that weight.", "The remaining notes are on the crystal's structure and ground state.", "r²SCAN makes azides too stable beside N₂. So an azide can seem stable though the real one would release energy by giving off N₂.", "The gap in r²SCAN is typically 20 to 30% too narrow, by our tests."], "structure": {"cell": {"a": 3.61, "c": 15.253}, "sites": [["Na", "3a", 0, 0, 0], ["N", "3b", 0, 0, 0.5], ["N", "6c", 0, 0, 0.4231]], "relaxed_in": "r²SCAN", "starting_structure": "a calculated one from the Materials Project"}, "values": {"filled_shells": {"N 2p": {"electrons_per_atom": 3.3, "centre_eV": -4.26, "lower_mark_eV": -7.1, "upper_mark_eV": -0.3}}, "shares_within_0.3_eV_of_the_valence_band_top_percent": {"N 2p": 99, "the rest": 1}, "shares_within_0.3_eV_of_the_conduction_band_bottom_percent": {"N 2p": 78, "the rest": 22}, "shares_of_the_highest_filled_state_percent": {"N 2p": 99, "the rest": 1}, "shares_of_the_lowest_empty_state_percent": {"N 2p": 77, "the rest": 23}}, "ground_state": {"method": "r²SCAN", "program": "our DFT code", "energy_above_hull_meV_per_atom": 0, "magnetic_order": "none"}, "notes_on_the_results": {"notes": ["The remaining notes are on the crystal's structure and ground state.", "The crystal's relaxation began in space group R3m with 4 atoms in the primitive cell, and ended within 0.03 Å of the higher symmetry of space group R-3m."]}, "run_times": {"this_property": ["Our DFT code, r²SCAN single point with density of states (4 atoms, 8×8×8 k-mesh, 18×18×18 k-mesh for the density of states): 10 s on 4 vCPUs (AMD EPYC)."]}}